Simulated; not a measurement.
{"formula": "FeSnRuO6", "space_group": "P4_2nm", "property": "surface energy and work function", "of": {"face": "(0 0 1)", "terminations": ["half a plane of SnO2, with FeO2 at 1.62 Å beneath it as cut", "half a plane of SnO2, with RuO2 at 1.55 Å beneath it as cut"]}, "method": {"name": "r²SCAN on a slab", "program": "dft", "known_error": "In our r²SCAN tests on four faces of Fe and Ni, work functions were 0.25 to 1.0 eV too low, and Fe's mean surface energy matched measurement; other magnets' are untested."}, "notes": ["The slab was started in the crystal's magnetic order, and no other was tried at the face.", "The surface stress is rough: in our test on one face of a metal, it went from 0.8 to 1.9 N/m with the mesh and the thickness.", "The moments are sizes, for each element's outermost atoms, however deep those lie. Each is within a sphere whose radius is about 0.4 of its atom's shortest bond, so a change in that bond at the face changes the value by that alone.", "The cut leaves half of one plane on each side, and a face that ends in a whole plane can have very different values.", "The cut breaks 9.4 Sn–O (2.05 to 2.07 Å), 4.7 Fe–O (2.01 Å) and 4.7 Ru–O (1.96 Å) bonds per nm², for the two new faces together.", "The slab's two sides differ, so its energy and stress are their means, and any pair of numbers is in the order of the terminations.", "The slab's atoms weren't shaken in DFT, so any distortion that orders the orbitals at the face may have been missed. In our tests with a U on six faces whose ions have a choice of orbitals, shaking lowered two surface energies, by 12 and 23%.", "The slab is bare and stoichiometric. A learned potential (PET-OMat) chose its cut and starting positions, from which r²SCAN relaxed it, with its middle held. A reconstruction may have been missed, and no other thickness was tried.", "The values leave out spin–orbit coupling.", "The remaining notes are on the crystal's structure and ground state.", "Without a U, r²SCAN can turn an insulating oxide or halide with moments into a metal.", "The magnetic orders were compared without spin–orbit coupling, which is strong on Ru, and can change which is lowest.", "r²SCAN can give a metal moments that are too large, or that the real one lacks, and can choose the wrong order."], "caution": "Some of these results are doubtful; see the notes after them.", "values": {"mean_surface_energy_J_per_m2": 1.87, "work_function_eV": [5.67, 5.53], "mean_tensile_surface_stress_averaged_over_directions_N_per_m": 1.4, "outer_atoms_move_out_from_slab_middle_A": [{"O": 0.01, "Sn": -0.2}, {"O": -0.03, "Sn": -0.06}], "moment_within_spheres_of_topmost_atoms_μB": [{"Fe": 3.58, "Ru": {"least": 1.04, "greatest": 1.37}}, {"Fe": 3.73, "Ru": 1.05}], "their_moment_within_spheres_in_the_crystal_μB": [{"Fe": 3.8, "Ru": 1.47}, {"Fe": 3.8, "Ru": 1.47}]}, "structure": {"cell": {"a": 4.624, "c": 9.269}, "sites": [["Fe", "2a", 0, 0, 0], ["Sn", "2a", 0, 0, 0.3305], ["Ru", "2a", 0, 0, 0.6644], ["O", "4c", 0.1877, 0.1877, 0.8287], ["O", "4c", 0.1955, 0.1955, 0.5055], ["O", "4c", 0.2027, 0.2027, 0.1617]], "relaxed_in": "r²SCAN", "starting_structure": "a calculated one from the Alexandria database", "slab": {"atoms": 72, "thickness_A": 18.5, "surface_cell": {"a": 4.62, "b": 9.25, "gamma": 90.0}}}, "ground_state": {"method": "r²SCAN", "program": "dft", "energy_above_hull_meV_per_atom": 42, "magnetic_order": "ferrimagnetic"}, "notes_on_the_results": {"notes": ["In r²SCAN+U (U = 2.5 eV on Fe) the crystal is a metal. Here it's relaxed and cut without the U, which our slabs keep only for closed shells, or for magnets with a clear gap. The slab's d or f electrons may still have settled in other orbitals than the crystal's, which isn't checked directly.", "Another cut of this face gives 1.79 J/m², as the mean of its two sides.", "Another cut of this face gives 1.7 J/m², as the mean of its two sides."]}, "run_times": {"this_property": ["The learned potential PET-OMat, first guess at the structure, which DFT may not use (18 atoms): 14 s on 4 vCPUs (AMD EPYC).", "The learned potential PET-OMat, screening and relaxations of candidate slabs, 4 runs: from 1.8 min (at most 96 atoms, 1 face) to 4.7 min (at most 96 atoms, 11 faces) on 16 vCPUs (AMD EPYC), summing to 12 min.", "r²SCAN relaxation in a fixed cell, 6 runs (spin-polarised, cell with vacuum): from 87 s (36 atoms, 64 k-points, 6 steps) to 6.2 min (72 atoms, 32 k-points, 10 steps) on 16 vCPUs (AMD EPYC), summing to 22 min.", "r²SCAN single point, 10 runs (spin-polarised): from 38 s (18 atoms, 1,008 k-points) to 6.8 min (72 atoms, 72 k-points, cell with vacuum) on 16 vCPUs (AMD EPYC), summing to 32 min.", "Together these used 18 vCPU-hours.", "These runs were for 6 cuts of its faces together."]}}